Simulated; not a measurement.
{"formula": "Fe6GaAl", "space_group": "P4/mmm", "property": "relaxed structure and formation energy", "method": {"name": "r²SCAN", "program": "dft", "known_error": "On magnetic metals in our tests, it missed measured formation enthalpies by 0.08 eV per atom and volumes by 2% on average. Its competing phases and elements may have used one too. Put on one zero, their energies agreed within 0.13 meV per atom in nine of ten, but about one magnetic run in fifty ended in another state."}, "notes": ["A learned potential took the relaxation's first steps, and DFT finished it. No distortion of lower symmetry was looked for, except any that an order of spins or orbitals brings, so the crystal may be unstable against one.", "The hull is built from a list of measured and predicted phases of these elements, in the same method. Most of those were relaxed by a learned potential and then loosely by DFT, which in a few left the potential's cell as it was.", "In our tests the cohesive energies of 22 transition metals missed by 0.4 eV per atom on average, and a compound carries its elements' errors in proportion.", "The states at the Fermi level are averaged over about 0.1 eV.", "A label such as Fe1 counts that element's sites, in the structure's order.", "The formation energy is relative to ferromagnetic bcc Fe, α-Ga and fcc Al.", "Our list of phases has no other structure of this formula, so none was compared.", "r²SCAN puts the magnetic metals Cr, Fe and Co too low in energy beside many of their compounds, so one that has been made can seem unstable, most of all where that element is among its competing phases. In our tests, the formation energies of CoSb, Co₂P, Zr₂Co, HfCo₂, FeGe, FeSi and Cr₃Si lay about 0.1 to 0.2 eV per atom above measured ones, but those of Pt's alloys with Cr or Fe (CrPt₃, FePt, FePt₃ and Fe₃Pt) lay about as far below.", "r²SCAN can give a metal moments that are too large, or that the real one lacks, and can choose the wrong order."], "values": {"formation_energy_eV_per_atom": -0.15, "energy_above_hull_meV_per_atom": 7, "cohesive_energy_eV_per_atom": 4.45, "band_gap_eV": 0.0, "states_at_fermi_level_per_eV_per_atom": 0.4, "unenhanced_sommerfeld_coefficient_mJ_per_K2_per_mol_of_atoms": 0.93, "density_g_per_cm3": 7.42, "volume_Å3_per_atom": 12.07, "magnetic_order": "ferromagnetic", "kind_of_order_is_decided_in_this_method": true, "net_moment_μB_per_formula_unit": 14.48, "dimensions_of_bonding": 3, "is_polar": false, "nearest_neighbours_Å": {"Fe–Al": 2.57, "Fe–Fe": 2.57, "Fe–Ga": 2.57}, "neighbours": {"Fe1": "8 Fe at 2.57 Å and 4 Ga at 2.59 Å [cuboctahedron]", "Fe2": "8 Fe at 2.57 Å and 4 Al at 2.59 Å [cuboctahedron]", "Fe3": "8 Fe (4 at 2.57 and 4 at 2.59 Å), 2 Al at 2.57 Å and 2 Ga at 2.57 Å [cuboctahedron]", "Ga": "12 Fe (8 at 2.57 and 4 at 2.59 Å) [cuboctahedron]", "Al": "12 Fe (8 at 2.57 and 4 at 2.59 Å) [cuboctahedron]"}, "shortest_distances_of_other_pairs_Å": {"Ga–Al": 3.61, "Ga–Ga": 3.66, "Al–Al": 3.66}, "lowest_mixture_of_other_formulas": [{"formula": "Fe3Al", "space_group": "R-3m", "share_of_atoms": 0.5, "formation_energy_eV_per_atom": -0.188, "structure_is_from": "our own calculations"}, {"formula": "Fe3Ga", "space_group": "Pm-3m", "share_of_atoms": 0.5, "formation_energy_eV_per_atom": -0.126, "structure_is_from": "the Materials Project"}], "energy_above_that_mixture_meV_per_atom": 7}, "structure": {"cell": {"a": 3.658, "c": 7.22}, "sites": [["Fe", "1a", 0, 0, 0], ["Fe", "1b", 0, 0, 0.5], ["Fe", "4i", 0, 0.5, 0.2502], ["Ga", "1c", 0.5, 0.5, 0], ["Al", "1d", 0.5, 0.5, 0.5]], "relaxed_in": "r²SCAN", "before_relaxation": {"source": "a guess, made by putting other elements into another crystal's structure, and relaxing or resizing it with learned potentials", "space_group": "P4/mmm", "cell": {"a": 3.639, "c": 7.279}, "sites": [["Fe", "1a", 0, 0, 0], ["Fe", "1b", 0, 0, 0.5], ["Fe", "4i", 0, 0.5, 0.25], ["Ga", "1c", 0.5, 0.5, 0], ["Al", "1d", 0.5, 0.5, 0.5]]}}, "notes_on_the_results": {"notes": ["The relaxed crystal is itself among the listed phases, one built by analogy with a form of Ni₆GaAl."]}, "run_times": {"relaxation_and_ground_state": ["The learned potential PET-OMat, first guess at the structure, which DFT may not use (8 atoms): 10 s on 4 vCPUs (Intel Xeon).", "r²SCAN single point, 12 runs: from 4 s (8 atoms, 486 k-points, light settings) to 26 s (8 atoms, 486 k-points, spin-polarised, light settings) on 4 vCPUs (AMD EPYC), summing to 2.4 min.", "r²SCAN single point, 9 runs (16 atoms, spin-polarised): from 9 s (256 k-points, light settings) to 23 s (440 k-points) on 16 vCPUs (AMD EPYC), summing to 2.2 min.", "r²SCAN relaxation, 6 runs (spin-polarised): from 10 s (8 atoms, 384 k-points, 8 steps) to 41 s (16 atoms, 192 k-points, 11 steps) on 16 vCPUs (AMD EPYC), summing to 2.5 min.", "r²SCAN single point with band energies (8 atoms, 968 k-points, bands at 214 k-points, spin-polarised): 14 s on 16 vCPUs (AMD EPYC).", "Together these used 90 vCPU-minutes."]}}